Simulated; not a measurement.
{"step": "MoO2Br* → MoOBr* + O*", "face": "Mo(111)", "about": "Part of a network of reactions for the thermal atomic layer deposition of Mo on itself. The slab was cut from the crystal at rev-vdW-DF2's lattice (a = 3.149 Å), and is 9.7 Å thick, with its lowest 50% of atoms held. In rev-vdW-DF2 its surface energy is 8% above that of the lowest face that was tried, (110). In rev-vdW-DF2's tests of this slab with Cl, CO and an adatom, a finer k-mesh than the energies' moved an energy of adsorption by up to 0.03 eV (1.5%), a wider cell (where the site was the same) by 0.010 eV (0.6%), and more held layers by 0.06 eV (3.7%), where the percentages are of those energies' mean size.", "method": "Plane-wave PAW DFT in our DFT code. rev-vdW-DF2 made the structures and vibrations, from starts that learned potentials proposed, and r²SCAN+rVV10, optB88-vdW and RPBE are single points on those structures. optB88-vdW is close kin to rev-vdW-DF2, so their agreement shows little, and RPBE has no dispersion, so it binds large fragments too weakly. A star marks what is adsorbed. Each fragment is alone in its cell on a clean face, where a film that grows is crowded and rough. Energies are electronic, with no zero-point energy unless they say so. The slab is Mo84, with its lowest 42 atoms held, in a cell of 1.20 nm² by 25 Å, with a dipole correction. Its k-mesh is 2×2 shifted for structures and 3×3 shifted for energies, which are extrapolated from a Gaussian smearing of 0.2 eV. Each energy had a search for lower electronic states. rev-vdW-DF2's also tested for a magnet, and the other methods have spin only where it found one. Wavenumbers are with the slab held still, so by the reduced mass the stretch of a bond to one of its atoms is too low, by up to about half where that atom is much the lighter. Reactants and products are each at their lowest found, and apart, from runs that aren't among those timed here. Atoms count as bonded within 1.22 times the sum of their covalent radii plus 0.1 Å, and hollows of different stacking aren't told apart.", "search": "The learned potential PET-MAD began 18 scans and 40 guesses with the bonds half made, and refined the lowest, which it also tried at 24 other places. Another learned potential climbed from 32 copies of the lowest tops. DFT tried 2 of the lowest paths, and a lower one may exist. Moves between sites and conformers are taken to be faster than the step. One calculator jumped between all these structures, which is the likely cause of any warning on its trajectory's energy.", "known_errors": ["Against 15 barriers of small molecules on Ru, Rh, Ir and NiAl, derived from measurements (three are those of functionals that match molecular beams, one of them RPBE), the mean absolute error was 0.41 eV (46% of the mean size) in rev-vdW-DF2, 0.50 (55%) in r²SCAN+rVV10, 0.35 (39%) in optB88-vdW and 0.16 (18%) in RPBE. On average rev-vdW-DF2 put the 7 from the gas 0.56 eV (77%) too low, the 5 splittings on the surface 0.29 eV (31%) too low and the 3 recombinations 0.28 eV (22%) too high. In rev-vdW-DF2, 29 differences between them of over 0.2 eV (0.87 on average) were 58% off, and 86% had the right sign. So rev-vdW-DF2 missed our pass mark (0.2 eV and 25%, with differences under 50% off and 85% right in sign). RPBE met it. Trends between faces are barely tested. No measured case had a halogen, a precursor or a large ligand, or was on Mo or a silicide.", "In all 26 whole reactions that were checked against tabulated enthalpies (of metal halides, carbonyls and RuO₄), all four methods put the way from the gaseous precursor to the film too far uphill, by a mean 1.6 to 1.9 eV a molecule (47% to 57% of the mean size). Their spread doesn't show this error, and how it's shared among the steps is unknown.", "A random 162 steps were searched again on PET-MAD alone, about three times as hard and from another seed. In rev-vdW-DF2 its top was over 0.1 eV lower (about 14% of a typical barrier) in 24, and that much higher in 11. Only 10 of the lower ones were converged saddles that lead to the products, and those were at most 0.5 eV lower.", "As a test of the program alone, VASP made r²SCAN+rVV10 single points on the same structures for 1099 steps of smaller fragments without spin. Its barriers differed from our DFT code's by a mean 0.004 eV (0.6% of their mean size), and by at most 0.03."], "outcome": "The top is a saddle that was converged on DFT's forces, with a negative curvature along its mode. DFT relaxations from its two sides gave the structures before and after it. Those could stop at 0.05 eV/Å, so either may be a shelf and no true minimum.", "top_above_the_reactants_eV": {"rev-vdW-DF2": 0.85, "r²SCAN+rVV10": 0.97, "optB88-vdW": 0.84, "RPBE": 0.69, "range": "0.28 eV, 33% of their mean size (0.13 eV without RPBE)"}, "reaction_energy_eV": {"rev-vdW-DF2": 0.33, "r²SCAN+rVV10": 0.39, "optB88-vdW": 0.34, "RPBE": 0.41, "range": "0.08 eV, 22% of their mean size (0.06 eV without RPBE)", "signs": "agree"}, "rates": {"about": "By transition-state theory, at kT/h over the highest in free energy of the top and the two sides, with no tunnelling, diffusion or count of equivalent paths. Where two fragments meet, a constant is per site, and is to be multiplied by both coverages. The adsorbate's atoms vibrate harmonically on a rigid slab, with imaginary modes and those under 50 cm⁻¹ raised to that, which understates the entropy of what is loosely bound.", "°C": [200, 300, 400], "forward": {"rev-vdW-DF2_zero_point_change_to_the_top_eV": -0.02, "rev-vdW-DF2_prefactor_over_the_top_at_300_°C_per_s": "9.6e+12", "log10_rate_constant_per_s": {"rev-vdW-DF2": [4.1, 5.6, 6.8], "r²SCAN+rVV10": [2.8, 4.6, 5.9], "optB88-vdW": [4.2, 5.7, 6.8], "RPBE": [5.8, 7.1, 8.0], "range": [3.0, 2.5, 2.1], "range_without_RPBE": [1.4, 1.1, 0.9]}}, "backward": {"rev-vdW-DF2_zero_point_change_to_the_top_eV": 0.0, "rev-vdW-DF2_prefactor_over_the_top_at_300_°C_per_s": "5.3e+12", "log10_rate_constant_per_s": {"rev-vdW-DF2": [7.2, 8.2, 8.9], "r²SCAN+rVV10": [6.5, 7.6, 8.4], "optB88-vdW": [7.4, 8.4, 9.0], "RPBE": [9.7, 10.2, 10.6], "range": [3.2, 2.6, 2.2], "range_without_RPBE": [0.9, 0.8, 0.6]}}}, "in_rev-vdW-DF2": {"apart": {"MoO2Br*": "Mo to 7 Mo; Br to 1 Mo; O to 2 Mo (×2)", "MoOBr*": "Mo to 7 Mo; Br to 1 Mo; O to 2 Mo", "O*": "O to 4 Mo"}, "along_the_path": {"before": {"eV_against_the_top_on_the_structures_mesh": -0.43, "parting_Mo1–O3_Å": 2.06, "bonded": "Mo to 7 Mo; Br to 2 Mo; O to 1 Mo; O to 2 Mo"}, "top": {"eV_against_the_top_on_the_structures_mesh": 0.0, "parting_Mo1–O3_Å": 3.49, "bonded": "Mo to 7 Mo; Br to 2 Mo; O to 1 Mo; O to 2 Mo"}, "after": {"eV_against_the_top_on_the_structures_mesh": -0.64, "parting_Mo1–O3_Å": 4.08, "bonded": "Mo to 7 Mo; Br to 2 Mo; O to 2 Mo (×2)"}}, "at_the_top": {"bonds_to_the_slab_Å": {"Mo1–Mo(s)": [2.5, 2.66, 2.87, 2.87, 2.95, 3.02, 3.16], "Br2–Mo(s)": [2.66, 2.76], "O3–Mo(s)": [1.73], "O4–Mo(s)": [2.04, 2.14]}, "own_bonds_Å": {"Mo1–Br2": 2.64, "Mo1–O4": 1.95}, "bader_charge_e": -1.96, "bader_charges_e": {"Mo1": 0.48, "Br2": -0.52, "O3": -0.86, "O4": -1.07}, "work_function_eV": {"clean": 4.27, "with_it": 4.56}, "d_band_centre_of_the_bonded_atoms_when_clean_eV": -0.17, "largest_move_of_a_slab_atom_Å": 0.37, "wavenumbers_cm-1": "66i 72 91 130 130 134 180 207 289 418 538 812", "structure_Å": "Mo1 0.00 0.00 0.96; Br2 1.60 -1.83 1.97; O3 -2.11 -2.62 1.88; O4 -1.52 1.19 1.25; Mo(s) 0.11 0.07 -1.53; Mo(s) 0.95 -2.38 -0.65; Mo(s) 1.80 2.03 -0.67; Mo(s) -2.44 0.59 -0.58; Mo(s) 2.71 -0.32 0.09; Mo(s) -1.66 -1.99 0.33; Mo(s) -0.72 2.62 0.05"}}, "run_times": ["a search for a fragment's poses with the learned potential PET-MAD (88 atoms): 704 s on 16 vCPUs (Intel Xeon).", "a search for a step's saddles with the learned potential PET-MAD (88 atoms): 756 s on 16 vCPUs (Intel Xeon).", "rev-vdW-DF2 search for a saddle and its ends in our DFT code, with the learned potential PET-MAD choosing the steps (88 atoms): 917 s on 16 vCPUs (AMD EPYC).", "rev-vdW-DF2 relaxation of a slab in our DFT code (84 atoms): 71 s on 16 vCPUs (Intel Xeon).", "rev-vdW-DF2 single point on a slab in our DFT code, with a search for lower electronic states, 3 runs (84 to 88 atoms): 55 to 1,318 s each on 16 vCPUs (AMD EPYC, Intel Xeon).", "r²SCAN+rVV10 single point on a slab in our DFT code, with a search for lower electronic states, 2 runs (84 to 88 atoms): 183 to 313 s each on 16 vCPUs (AMD EPYC).", "optB88-vdW single point on a slab in our DFT code, with a search for lower electronic states, 2 runs (84 to 88 atoms): 69 to 81 s each on 16 vCPUs (AMD EPYC, Intel Xeon).", "RPBE single point on a slab in our DFT code, with a search for lower electronic states, 2 runs (84 to 88 atoms): 68 to 168 s each on 16 vCPUs (AMD EPYC, Intel Xeon).", "searches for saddles and their ends with a learned potential, and not DFT (88 atoms): 19 s on one shared H100.", "rev-vdW-DF2 force constants of an adsorbate by finite differences in our DFT code (88 atoms): 1,071 s on 16 vCPUs (Intel Xeon)."]}